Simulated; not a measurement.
{"formula": "FeAsP", "space_group": "Pmn2_1", "property": "orbital make-up of the electronic states", "method": {"name": "r²SCAN, with Löwdin's projections of the states", "program": "our DFT code", "known_error": "In our tests on 61 crystals, our DFT code and VASP agreed within 0.05 eV on a centre and 1 point on a share nine times in ten, but another choice of orbitals often changes a share by 10 to 60% of itself, and typically moves a centre by 0.1 eV, or by 0.3 for an early metal's d and 0.7 for a metal's p."}, "notes": ["Our DFT code projects the states on free atoms' orbitals, made orthogonal by Löwdin's method, and our own script averages over energy, so counts and shares are approximate.", "A shell's centre is the mean energy of the middle 80% of its filled states, over all its element's atoms, and its marks are the means around their 10% and 90% points. Its count includes its share of the bonds, so a formally empty shell has one too.", "Energies are from the valence-band top, and states are counted down to −12 eV, or −17 for As 4s, As 4p and P 3p. A shell may have gaps between its marks, so its centre is a mean and needn't be a level. Weight in a distant band can pull a mark far out, and the centre too.", "The shares of the highest filled and the lowest empty state are means over any states that are degenerate with them. Those within 0.3 eV can differ, since a flatter band nearby can outweigh that state.", "The rest of the states lies in shells that aren't named, such as most elements' outer s, or in no orbital, as between the atoms. Most metals' empty p shells aren't projected on, so their neighbours' counts and shares take in part of that weight.", "The remaining notes are on the crystal's structure and ground state.", "r²SCAN puts the magnetic metals Cr, Fe and Co too low in energy beside many of their compounds, so one that has been made can seem unstable, most of all where that element is among its competing phases."], "structure": {"cell": {"a": 2.797, "b": 5.095, "c": 5.797}, "sites": [["Fe", "2a", 0, 0.2327, 0], ["As", "2a", 0, 0.4207, 0.3725], ["P", "2a", 0, 0.0697, 0.6404]], "relaxed_in": "r²SCAN", "starting_structure": "a calculated one from the Alexandria database"}, "values": {"filled_shells": {"Fe 3d": {"electrons_per_atom": 7.0, "centre_eV": -1.5, "lower_mark_eV": -4.0, "upper_mark_eV": -0.3}, "As 4s": {"electrons_per_atom": 1.7, "centre_eV": -10.83, "lower_mark_eV": -13.7, "upper_mark_eV": -5.2}, "As 4p": {"electrons_per_atom": 3.4, "centre_eV": -3.62, "lower_mark_eV": -8.7, "upper_mark_eV": -0.8}, "P 3p": {"electrons_per_atom": 3.4, "centre_eV": -3.65, "lower_mark_eV": -8.1, "upper_mark_eV": -1.0}}, "shares_within_0.3_eV_of_the_valence_band_top_percent": {"Fe 3d": 78, "As 4p": 11, "P 3p": 8, "the rest": 3}, "shares_within_0.3_eV_of_the_conduction_band_bottom_percent": {"Fe 3d": 79, "As 4p": 11, "P 3p": 8, "As 4s": 1, "the rest": 2}, "shares_of_the_highest_filled_state_percent": {"Fe 3d": 70, "As 4p": 15, "P 3p": 11, "the rest": 3}, "shares_of_the_lowest_empty_state_percent": {"Fe 3d": 80, "As 4p": 12, "P 3p": 7, "the rest": 1}}, "ground_state": {"method": "r²SCAN", "program": "our DFT code", "energy_above_hull_meV_per_atom": 31, "magnetic_order": "none"}, "repeats": [{"of": "the analysis of the shells", "report": ["Our own script projected VASP's r²SCAN states of our DFT code's structure on free atoms' orbitals, made orthogonal by Löwdin's method, so counts and shares are approximate.", "Filled states per atom, of the shells that this analysis covers, with their centre, and in brackets their mean energies around the 10% and the 90% mark: Fe 3d, 7.1 electrons at −1.50 eV (−4.04 to −0.29); As 4s, 1.7 electrons at −10.89 eV (−13.73 to −5.43); As 4p, 3.4 electrons at −3.63 eV (−8.70 to −0.86); P 3p, 3.4 electrons at −3.65 eV (−8.06 to −1.04).", "Energies are from the valence-band top, and states are counted down to −12 eV, or −17 for As 4s, As 4p and P 3p. A shell may have gaps between its marks, and a little weight in a distant band can pull either one far out."]}, {"of": "the analysis of the band edges", "report": ["Our own script projected VASP's r²SCAN states of our DFT code's structure on free atoms' orbitals, made orthogonal by Löwdin's method, so counts and shares are approximate.", "States within 0.3 eV of the valence-band top: 78% Fe 3d, 11% As 4p, 7% P 3p and 3% in other orbitals. The highest filled state itself is 70% Fe 3d, 15% As 4p, 11% P 3p and 3% in other orbitals.", "States within 0.3 eV of the conduction-band bottom: 79% Fe 3d, 11% As 4p, 8% P 3p and 1% As 4s. The lowest empty state itself is 80% Fe 3d, 12% As 4p and 7% P 3p.", "The analysis covers only Fe 3d, As 4s, As 4p and P 3p, so any other shell, such as the s of Fe, counts among the other orbitals, however large its part."]}], "notes_on_the_results": {"notes": ["The remaining notes are on the crystal's structure and ground state.", "At its size, the gap in r²SCAN is typically 20 to 40% too narrow, by our tests, and can be under half the real one."]}, "run_times": {"this_property": ["Our DFT code, r²SCAN single point with density of states (6 atoms, 330 k-points, 2,200-point k-mesh for the density of states): 50 s on 4 vCPUs (AMD EPYC)."]}}